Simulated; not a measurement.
{"property": "core-level binding energies and their shifts (XPS)", "surface": "dried amorphous SiO₂, with strained, exposed Si and 1.4 free OH per nm²", "species": "AlMe2Cl (chlorodimethylaluminium), adsorbed whole. Its Al is bonded to 1 O of the surface; its Cl is bonded to 1 Si of the surface.", "structure_from": "r²SCAN+rVV10 in our DFT code relaxed it, after a search with a learned potential. It's the lowest structure found in which the adsorbate stays whole, but the search also met a lower product of a reaction.", "series": ["Core levels after adsorption of the methylaluminium chlorides on dried amorphous SiO₂, with strained, exposed Si and 1.4 free OH per nm², changing the number of Cl", "Core levels after adsorption of compounds of Al on dried amorphous SiO₂, with strained, exposed Si and 1.4 free OH per nm², changing the ligands", "Core levels after adsorption of AlMe2Cl on amorphous SiO₂, changing how the surface is ended"], "slab": "The slab was cut from a glass that the learned potential PET-MAD-S 1.6 quenched from the melt, and that r²SCAN+rVV10 relaxed to zero stress. Its lower part is held, and the cut bonds there are capped with H or OH. That potential chose which silanols to condense, and annealed the top, and r²SCAN+rVV10 then chose among several forms. Here its cell has 58 O, 29 Si, 14 H, Al, 2 C and Cl in all, on 1.45 nm², which makes 0.69 of the added species per nm². This is one patch of 1.5 nm² of one glass, whose sites differ from each other and from other patches'. It has strained small rings, and hollows about 5 Å deep. Its two silanols are a vicinal pair, with no hydrogen bond. One top Si is strongly flattened, and may be unusually reactive. The clean face is metastable, as a rearranged form of a slab of 95 atoms lies about 2.4 eV lower in r²SCAN+rVV10.", "definition": "A binding energy is the energy that takes one electron out of that atom's core shell, with the other electrons relaxed and the nuclei held, as in the main line of an X-ray photoelectron spectrum (XPS). It counts from the clean face's vacuum level, with the substrate's own lines held where they are on the clean face, as spectra are aligned in practice. A measured spectrum counts from the sample's Fermi level, and so lies several eV lower, so it's the distances between the lines here, the substrate's included, that compare with one. A shift is this line less the other, so that a positive one is a higher binding energy. Its initial-state part is the change in the depth of the shell's Kohn–Sham level without a hole, and its final-state part is the rest, which is negative where the hole is better screened. Satellites, multiplets and vibrations are left out.", "method": "Plane-wave PAW DFT in VASP 6.6.1, in r²SCAN, HSE06 and PBEsol, all on that one structure, with a cutoff of 450 eV, real-space projectors, Gaussian smearing of 0.05 eV, the Γ point, and the Coulomb kernel cut off across the vacuum. The PAW files are O, Si_GW, H, Al_GW, C and Cl_GW. Each energy is the difference of two self-consistent total energies, with and without the hole (ΔSCF). The hole is spherical and has no spin, and the rest of the core is frozen. The runs have no spin. The electron leaves the slab. Our own classical correction turns the thin slab, with a hole in every cell, into a thick solid with one hole. It treats the hole as a charge in a layered dielectric (after Komsa and Pasquarello, Phys. Rev. Lett. 110, 095505, 2013), whose permittivity is the slab's own answer to a field in r²SCAN. With a hole the bands' fillings are held, with few or no empty bands, so VASP's warnings of too few bands and of their order are expected. The energy is minimised until a step gains under 3 meV, or for at most 16 steps (twice, if those still gain over 30), in PBEsol from the ground state's orbitals, and then in each other functional from the last one's. That aims at the state which grows out of the ground state, though where the hole pulls an empty level down, electrons can drift into it. Charges are Bader's, from critic2, and count the hole's own. They're only a rough guide to a shift, since a hole makes its atom's basin swell, and the border between two atoms of one element moves easily. So a species' gain of Bader electrons overstates what the hole draws from the slab, most of all where its atom is bonded to the surface. A bond here is a distance within about 0.4 Å of the sum of two covalent radii.", "scale": "The calculation gives only differences, so each functional is made to match one measured line of each element, which no shift depends on: Al 2p3/2 at 72.7 eV from the Fermi level in aluminium (as given by Preobrajenski et al., 2021), with HSE06 made to match r²SCAN on AlCl3 gas instead; Cl 2p3/2 at 207.39 eV in HCl gas (as given by Beach, 1985); C 1s at 290.84 eV in CH4 gas (as given by Wang and Chong, 2025); Si 2p3/2 at 107.1 eV in SiH4 gas (our estimate from the 107.3 eV that Ozaki et al., 2016 give for Si 2p, which we take for the doublet's centre); O 1s at 539.9 eV in H2O gas (as given by Ozaki et al., 2016). ", "known_errors": "Our lab check was on OH, water and small molecules on oxides, half of them on TiO₂. r²SCAN missed 14 measured shifts between two lines of one element in one sample by 0.30 eV on average, or 11% of their mean size (HSE06 by 0.31 eV and PBEsol by 0.29 eV), and by 1.1 at most, and had the right sign in 14 of the 14 of 0.2 eV or more. It missed 4 distances between lines of unlike elements by 0.34 eV on average, or 0.16% (HSE06 by 0.26 eV and PBEsol by 0.53 eV), and by 0.5 at most. That met our own marks. It had no case like this one, with such a species on this sort of substrate, so these values' errors may be larger. The scale of Al is set in a metallic crystal, and carries over to other materials less well. On such scales r²SCAN's binding energies of gases were off from measurements by -0.1 to +0.1 eV for Sn, -1.2 to -0.3 eV for Ti, -1.1 to -0.3 eV for Cr, +0.3 to +0.4 eV for Fe and +0.2 to +0.9 eV for Co (at most 0.3%), and no other element was tested. A distance between such a line and another element's has that error too, and shifts between like compounds should be surer. On the molecules by which we chose the PAW files, r²SCAN's shifts differed on average from those of all-electron PySCF, whose whole core relaxes, by 0.15 eV for Al (6%; 6 molecules; 0.09 eV in the final-state part alone), 0.09 eV for Cl (3%; 7 molecules; 0.03 eV in the final-state part alone), 0.05 eV for C (1%; 10 molecules; 0.03 eV in the final-state part alone), 0.18 eV for Si (7%; 6 molecules; 0.11 eV in the final-state part alone) and 0.03 eV for O (2%; 8 molecules; 0.05 eV in the final-state part alone). In tests on a few insulators and semiconductors, a line moved by 0.03 eV on average and 0.16 at most with the holes twice as far apart, at the same coverage (21 holes, in PBEsol); by 0.03 eV on average and 0.10 at most with a thicker slab (9 holes, in PBEsol); by 0.01 eV on average and 0.08 at most with a finer k-mesh (15 holes, in PBEsol); by 0.03 eV on average and 0.13 at most with a cutoff of 600 eV and exact projectors (9 holes, in r²SCAN). Between our thin slabs of one compound, the distance of the substrate's own lines from each other varies by up to about 0.4 eV (0.7 in SrTiO₃). No shift of a surface species from a free molecule was checked against measurements, and such a one also has the error of the face's vacuum level. The lines are for this coverage, and include the field of the species in the other cells. In three PBEsol tests outside metals, a quarter of the coverage moved a line by 0.14 to 0.37 eV, or 14 to 27% of the species' change to the vacuum level. A line also depends on its structure: bonds 0.02 Å shorter moved one molecule's Hf 4f by 0.22 eV.", "substrate": {"about": "Its own lines are of a hole on one atom near the clean slab's middle, which is only 5 Å under its outermost atoms, moved by their initial-state shifts to the mean of that element's atoms there.", "binding_energy_eV": {"Si 2p3/2": {"r²SCAN": 108.81, "HSE06": 108.85, "PBEsol": 108.57}, "O 1s": {"r²SCAN": 538.17, "HSE06": 538.16, "PBEsol": 538.18}}, "standard_deviation_of_those_atoms'_levels_in_r²SCAN_eV": {"Si": 0.18, "O": 0.16}, "electronic_permittivity_in_the_slab's_middle_in_r²SCAN": 2.3, "change_of_the_vacuum_level_from_the_clean_face's_in_r²SCAN_eV": -0.32}, "lines": [{"line": "Al 2p3/2", "atom": "Al1", "which_is": "Al in AlMe2Cl, bonded to 2 C and Cl, and to O of the surface", "atoms_like_it_with_itself": 1, "bond_lengths_ang": {"C": [1.94, 1.94], "Cl": [2.34], "surface O": [1.82]}, "height_over_the_clean_face's_outermost_heavy_atom_ang": 1.1, "binding_energy_eV": {"r²SCAN": 79.78, "HSE06": 79.75, "PBEsol": 79.64}, "shifts": [{"from": "free AlMe2Cl's Al bonded to 2 C and Cl", "eV": {"r²SCAN": -0.68, "HSE06": -0.68, "PBEsol": -0.73}, "initial-state_part_in_r²SCAN_eV": 0.17, "final-state_part_in_r²SCAN_eV": -0.85}], "in_r²SCAN": {"bader_charge_without_and_with_the_hole_e": [2.33, 2.46], "species'_gain_of_bader_electrons_with_the_hole": 0.18, "correction_for_the_hole's_images_already_included_eV": 2.44}}, {"line": "Cl 2p3/2", "atom": "Cl2", "which_is": "Cl in AlMe2Cl, bonded to Al, and to Si of the surface", "atoms_like_it_with_itself": 1, "bond_lengths_ang": {"Al": [2.34], "surface Si": [2.19]}, "height_over_the_clean_face's_outermost_heavy_atom_ang": 0.5, "binding_energy_eV": {"r²SCAN": 206.45, "HSE06": 206.46, "PBEsol": 206.38}, "shifts": [{"from": "free AlMe2Cl's Cl bonded to Al", "eV": {"r²SCAN": 1.09, "HSE06": 1.13, "PBEsol": 1.01}, "initial-state_part_in_r²SCAN_eV": 2.06, "final-state_part_in_r²SCAN_eV": -0.97}], "in_r²SCAN": {"bader_charge_without_and_with_the_hole_e": [-0.78, -0.02], "species'_gain_of_bader_electrons_with_the_hole": 0.17, "correction_for_the_hole's_images_already_included_eV": 2.36}}, {"line": "C 1s", "atom": "C3", "which_is": "C in AlMe2Cl, bonded to 3 H and Al", "atoms_like_it_with_itself": 2, "bond_lengths_ang": {"H": [1.09, 1.09, 1.1], "Al": [1.94]}, "height_over_the_clean_face's_outermost_heavy_atom_ang": 2.2, "binding_energy_eV": {"r²SCAN": 289.41, "HSE06": 289.45, "PBEsol": 289.47}, "shifts": [{"from": "free AlMe2Cl's C bonded to 3 H and Al", "eV": {"r²SCAN": -0.5, "HSE06": -0.49, "PBEsol": -0.53}, "initial-state_part_in_r²SCAN_eV": 0.14, "final-state_part_in_r²SCAN_eV": -0.64}], "in_r²SCAN": {"bader_charge_without_and_with_the_hole_e": [-0.7, -1.35], "species'_gain_of_bader_electrons_with_the_hole": 0.08, "range_of_the_like_atoms'_initial-state_shifts_from_this_one_eV": [0.0, 0.3], "correction_for_the_hole's_images_already_included_eV": 2.55}}, {"line": "Si 2p3/2", "atom": "Si4", "which_is": "surface Si bonded to 4 O, and to Cl of the species", "atoms_like_it_with_itself": 1, "bond_lengths_ang": {"O": [1.65, 1.67, 1.68, 2.05], "species Cl": [2.19]}, "height_over_the_clean_face's_outermost_heavy_atom_ang": -1.5, "binding_energy_eV": {"r²SCAN": 109.85, "HSE06": 109.95, "PBEsol": 109.54}, "shifts": [{"from": "the substrate's own line", "eV": {"r²SCAN": 1.04, "HSE06": 1.1, "PBEsol": 0.97}, "initial-state_part_in_r²SCAN_eV": 1.39, "final-state_part_in_r²SCAN_eV": -0.35}], "in_r²SCAN": {"bader_charge_without_and_with_the_hole_e": [3.17, 3.11], "correction_for_the_hole's_images_already_included_eV": 2.22}}, {"line": "O 1s", "atom": "O5", "which_is": "surface O bonded to 2 Si, and to Al of the species", "atoms_like_it_with_itself": 1, "bond_lengths_ang": {"Si": [1.64, 2.05], "species Al": [1.82]}, "height_over_the_clean_face's_outermost_heavy_atom_ang": -0.6, "binding_energy_eV": {"r²SCAN": 537.89, "HSE06": 537.87, "PBEsol": 537.91}, "shifts": [{"from": "the substrate's own line", "eV": {"r²SCAN": -0.28, "HSE06": -0.29, "PBEsol": -0.27}, "initial-state_part_in_r²SCAN_eV": 0.18, "final-state_part_in_r²SCAN_eV": -0.46}], "in_r²SCAN": {"bader_charge_without_and_with_the_hole_e": [-1.64, -0.96], "correction_for_the_hole's_images_already_included_eV": 2.29}}], "agreement_of_the_functionals": {"shifts_whose_sign_they_agree_on": 5, "shifts_whose_sign_they_disagree_on": 0, "their_mean_span": "0.07 eV, or 10% of the shifts' mean size"}, "clean_face's_top_atoms'_binding_energies_in_r²SCAN_eV": ["O bonded to H and Si, 0.3 Å deep: 538.64", "Si bonded to 4 O, 1.1 Å deep: 109.34", "O bonded to 2 Si, 1.6 Å deep: 537.91"], "structure": {"about": "In Å, with z along the outward normal. The atoms with lines are numbered, and the rest of the species and the slab's nearest atoms follow.", "cell_ang": [[12.048, 0.0, 0.0], [-0.184, 12.041, 0.0], [0.0, 0.0, 24.0]], "atoms": ["Al1 0.00 0.00 0.00", "Cl2 1.21 -1.91 -0.60", "C3 -1.56 -0.47 1.06", "Si4 0.41 -1.70 -2.62", "O5 -0.40 -0.01 -1.78", "H -1.30 -0.64 2.11", "H -2.05 -1.38 0.70", "H -2.31 0.32 1.05", "C 1.36 1.27 0.55", "H 1.04 2.30 0.37", "H 2.29 1.06 0.01", "H 1.60 1.20 1.62", "Si -1.71 0.78 -2.36", "O 1.15 -0.55 -3.55", "O 1.35 -2.98 -3.14", "O -1.15 -2.31 -2.55", "H 2.63 2.68 -0.63", "O -1.45 2.29 -1.76", "O -2.89 -0.40 -2.16", "O 3.11 3.36 -1.11", "O -1.96 1.11 -3.92", "O 0.70 4.13 -1.89", "O -1.01 -1.04 -5.11", "Si 2.53 -3.41 -4.18", "Si 1.39 0.16 -4.99", "Si -2.78 -1.96 -2.72", "O -0.78 -3.65 -4.93", "Si 2.32 4.39 -2.07", "Si -1.76 -2.44 -5.33", "Si -0.86 3.77 -2.26"]}, "run_times": ["the ground state of a slab in VASP, in PBEsol and then r²SCAN and then HSE06, with its answer to a field (105 atoms): 1,273 s on 16 vCPUs (Intel Xeon).", "a core hole of a slab in VASP, in PBEsol and then r²SCAN and then HSE06, 5 runs (105 atoms): 358 to 762 s each on 16 vCPUs (AMD EPYC, Intel Xeon)."]}